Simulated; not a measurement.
{"formula": "La2Al7", "space_group": "P-3m1", "property": "electric field gradients and quadrupole couplings", "method": {"name": "r²SCAN", "program": "dft", "known_error": "In our tests on 74 crystals, 83 quadrupole couplings of various elements lay typically 10% from the measured ones, and within 25% four times in five, though small ones can be far off."}, "notes": ["The gradients are for atoms at rest. Vzz is the tensor's principal value of largest size. A coupling is the size of eQVzz/h, for the isotope's tabulated quadrupole moment Q (Stone, IAEA, INDC(NDS)-0833, 2021). A site's number counts its element's sites in the structure's order."], "caution": "Some of these results are doubtful; see the notes after them.", "values": {"sites": {"La": {"Vzz_1e21_V_per_m2": 3.5, "asymmetry": 0.0, "isotope": "139La", "quadrupole_coupling_size_MHz": 17.4, "highest_NQR_line_MHz": 3.73}, "Al1": {"Vzz_1e21_V_per_m2": -0.42, "asymmetry": 0.0, "Vzz_axis": "along c", "isotope": "27Al", "quadrupole_coupling_size_MHz": 1.5, "highest_NQR_line_MHz": 0.449}, "Al2": {"Vzz_1e21_V_per_m2": 1.67, "asymmetry": 0.77, "Vzz_axis": "at 78° to its shortest bond (to Al)", "isotope": "27Al", "quadrupole_coupling_size_MHz": 5.91, "highest_NQR_line_MHz": 1.63}}}, "structure": {"cell": {"a": 6.05, "c": 6.017}, "sites": [["La", "2d", "1/3", "2/3", 0.1407], ["Al", "1a", 0, 0, 0], ["Al", "6i", 0.1769, 0.8231, 0.6628]], "relaxed_in": "r²SCAN", "starting_structure": "a calculated one from the Open Quantum Materials Database"}, "ground_state": {"method": "r²SCAN", "program": "dft", "energy_above_hull_meV_per_atom": 33, "magnetic_order": "none"}, "notes_on_the_results": {"notes": ["By Löwdin's projections, Al1's p orbital along the axis of Vzz holds 0.71 electrons, and the two across it 0.74 each on average; Al2's p orbital along the axis of Vzz holds 0.65 electrons, and the two across it 0.75 each on average. These counts move charge from anions to cations, so they compare only between sites with like neighbours, and to about 0.03 electron. In our tests an imbalance of under 0.2 electron followed the gradient poorly.", "At La, a coarser mesh of k-points may change the gradient by up to a quarter, or by 0.04 × 10²¹ V/m² where it is small."]}, "run_times": {"this_property": ["r²SCAN single point with electric field gradients, 2 runs (9 atoms): 7 s (2,688 k-points) and 7 s (1,188 k-points) on 16 vCPUs (AMD EPYC).", "r²SCAN single point (9 atoms, 8×8×8 k-mesh): 15 s on 4 vCPUs (AMD EPYC).", "Together these used 4.7 vCPU-minutes."]}}